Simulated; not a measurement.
{"formula": "As2Se3", "space_group": "P2_1/c", "property": "self-trapping of a carrier as a small polaron", "of": {"carrier": "hole"}, "method": {"name": "r²SCAN+rVV10 supercell at one k-point, searched from several distortions in PBEsol, with the carrier's self-interaction avoided by taking its energy from an orbital of the distorted, neutral cell and its forces from a run with a twentieth of it", "program": "VASP 6.6.1, with our DFT code for the permittivities", "known_error": "In 34 cases in oxides and halides, of which only three were free holes, it agreed with measurement on whether a carrier traps itself."}, "notes": ["A starting distortion around a single atom was calculated for Se and As.", "Only a few of the crystal's bonds and sites were distorted, so a trap elsewhere isn't ruled out.", "The remaining notes are on the crystal's structure and ground state.", "The gap in r²SCAN+rVV10 is typically 20 to 30% too narrow, by our tests."], "values": {"trapping_energy_eV": 0.0}, "structure": {"cell": {"a": 4.327, "b": 10.001, "c": 12.799, "beta": 109.23}, "sites": [["As", "4e", 0.1074, 0.1756, 0.4892], ["As", "4e", 0.374, 0.1972, 0.7646], ["Se", "4e", 0.1291, 0.6195, 0.5972], ["Se", "4e", 0.3164, 0.0914, 0.3468], ["Se", "4e", 0.4409, 0.7022, 0.3782]], "relaxed_in": "r²SCAN+rVV10", "starting_structure": "a measured one from the Crystallography Open Database"}, "ground_state": {"method": "r²SCAN+rVV10", "program": "our DFT code", "energy_above_hull_meV_per_atom": 0, "magnetic_order": "none"}, "notes_on_the_results": {"notes": ["The supercell has 60 atoms, and its images lie 10.0 Å apart. In that cell, at one mean-value k-point, away from Γ, VASP relaxed six starting distortions with PBEsol, in which none bound the hole, and then the likeliest of them with r²SCAN+rVV10. In r²SCAN+rVV10, at that k-point, the undistorted cell's highest filled orbital is 84% on Se and 16% on As, counting only what lies within spheres about the atoms.", "No self-trapped hole was found. From the likeliest starting structure it spread too far to count as localised in both functionals, even when the forces that it exerts on the atoms were artificially increased. So the trapping energy is given as 0. A large polaron, wider than the cell, isn't ruled out."]}, "run_times": {"this_property": ["Our DFT code, r²SCAN single point (20 atoms, 20 k-points): 11 s on 4 vCPUs (AMD EPYC).", "Our DFT code, r²SCAN single point (20 atoms, 84 k-points): 28 s on 16 vCPUs (Intel Xeon).", "Our DFT code, r²SCAN single point with band energies, 3 runs (20 atoms, 20 k-points): from 14 s (bands at 30 k-points) to 19 s (bands at 61 k-points) on 16 vCPUs, summing to 50 s.", "Our DFT code, r²SCAN DFPT Γ-point phonons, permittivity and Born charges with their ground state (20 atoms, 45 k-points, 140-point k-mesh for the density and further k-points of its own for the field's response): 4.2 min on 16 vCPUs (AMD EPYC)."]}}